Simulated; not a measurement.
{"formula": "SrCuScTeSe2", "space_group": "Cmcm", "property": "band gap", "method": {"name": "HSE06, without phonons or spin–orbit coupling, but for the values that name the coupling", "program": "dft", "known_error": "In our tests on 80 compounds of Cu or Ag, HSE06 missed the measured gap by 0.35 eV on average, and was usually too narrow."}, "notes": ["The change that spin–orbit coupling makes to the gap is from HSE06 made self-consistent with it.", "Coordinates of k are in the reciprocal axes of the conventional cell."], "structure": {"cell": {"a": 4.031, "b": 13.808, "c": 10.634}, "sites": [["Sr", "4c", 0, 0.2247, 0.25], ["Cu", "4c", 0, 0.5288, 0.25], ["Sc", "4a", 0, 0, 0], ["Te", "4c", 0, 0.9123, 0.25], ["Se", "8f", 0, 0.3724, 0.5618]], "relaxed_in": "r²SCAN+rVV10", "starting_structure": "a calculated one from the Open Quantum Materials Database"}, "values": {"band_gap_eV": 1.14, "gap_type": "indirect", "valence_top_at": "Γ", "conduction_bottom_at": "zone-boundary point k = (0, 1, 0)", "least_direct_gap_eV": 1.25, "least_direct_gap_at": "zone-boundary point k = (0, 1, 0)", "band_gap_with_spin_orbit_eV": 1.01, "least_direct_gap_with_spin_orbit_eV": 1.12}, "ground_state": {"method": "r²SCAN+rVV10", "program": "dft", "energy_above_hull_meV_per_atom": 51, "band_gap_eV": 0.64, "band_gap_with_spin_orbit_eV": 0.53, "magnetic_order": "none"}, "run_times": {"this_property": ["HSE06 single point with band energies (12 atoms, 81 k-points, bands at 4 k-points): 57 s on 16 vCPUs (AMD EPYC).", "HSE06 single point (12 atoms, 12 k-points): 12 s on 16 vCPUs (AMD EPYC).", "HSE06+SOC single point (12 atoms, 12 k-points): 93 s on 16 vCPUs (AMD EPYC).", "Together these used 43 vCPU-minutes."]}}